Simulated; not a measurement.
{"material": "amorphous Si₀.₈Al₀.₂O₀.₇₆N₀.₇₆ on Si₃Ge", "family": "amorphous insulators on silicon, germanium and other cubic channels", "design": {"channel": "Si3Ge", "host": "Si", "guest": "Al", "share": 0.2, "nitrogen": 0.5}, "what": "one cell of amorphous Si₀.₈Al₀.₂O₀.₇₆N₀.₇₆", "formula": "Al10N38O38Si40", "method": "Quenched from the melt with the learned potential PET-MAD, which also gave the vibrations, and relaxed with its cell in r²SCAN (our DFT code). The gap with vibrations is from one snapshot, so its difference from the gap at rest is noisy. A gap is at Γ. It passes over one filled level for every 20 anions, and up to as many empty ones that are spread over fewer than ten atoms. The optical permittivity is from r²SCAN in VASP.", "check_against_measurements": {"summary": "This method failed its check, against internal photoemission from one group on 12 channels and photoemission from seven groups on silicon. Between channels, a change in the insulator's conduction edge over the channel's valence edge was 0.68 eV off (root mean square), where 0.5 was allowed and predicting no change gives 0.70. A change of insulator was 0.69 eV off for electrons, against 0.64, and 0.87 for holes, against 0.92. Without silica, both were about twice as far off as predicting no change. Against internal photoemission, the conduction edges of insulators other than silica lay 0.5 eV too low on silicon, on average, and 0.5 eV too high on germanium. Barriers for holes were 0.7 eV too high on average, and Al₂O₃'s and HfO₂'s on silicon 0.9 to 2.3 eV too high. Nine of the alloy channels weren't compared, SiGe among them. The channel's gap, which the barrier for electrons subtracts, is unchecked, as are the density, the permittivity and the bonds.", "properties": {}}, "caveats": ["By our own rule, a cell is partly crystallised if its cations' strongest Bragg peak is over half a perfect crystal's. Glassy ones have 0.15 to 0.4 of it, and some lie between.", "The hybrid's gaps of these glasses can miss those of real films by about 2 eV either way. Silica's is 9.9 eV against a measured 8.9 (Afanas'ev and Stesmans, 2000)."], "quench_ps": 13.8, "partly_crystallised": false, "density_g_cm3": 2.423, "optical_permittivity_zz": 2.819, "gap_ev": {"r2scan": 3.216, "hse06": 4.249, "dielectric_dependent_pbe0": 5.961, "dielectric_dependent_pbe0_with_vibrations": 5.706}, "cations": {"Al": {"anions_around": 4.1, "median_bond_angstrom": 1.856}, "Si": {"anions_around": 3.925, "median_bond_angstrom": 1.687}}, "largest_force_left_ev_angstrom": 0.029, "structure_from_learned_potential": {"lattice_angstrom": [[12.052, 0.0, 0.0], [0.0, 12.052, 0.0], [0.0, 0.0, 12.052]], "sites_fractional": [["O", 0.6094, 0.0358, 0.0464], ["N", 0.2409, 0.6816, 0.0085], ["Si", 0.6367, 0.3604, 0.0087], ["O", 0.0762, 0.5132, 0.9686], ["Si", 0.7054, 0.7396, 0.1515], ["Si", 0.9362, 0.5271, 0.4616], ["O", 0.5551, 0.191, 0.8242], ["Si", 0.4504, 0.1186, 0.7823], ["Al", 0.8635, 0.2023, 0.9682], ["O", 0.8114, 0.8435, 0.5741], ["N", 0.0055, 0.5632, 0.3456], ["O", 0.4317, 0.8442, 0.7123], ["Si", 0.4364, 0.1391, 0.524], ["Al", 0.6233, 0.2302, 0.1864], ["N", 0.3363, 0.4709, 0.06], ["Si", 0.2176, 0.2265, 0.8434], ["N", 0.0358, 0.0359, 0.2748], ["Si", 0.469, 0.7642, 0.205], ["N", 0.4719, 0.0247, 0.4405], ["Al", 0.1993, 0.4208, 0.02], ["N", 0.6843, 0.4729, 0.096], ["O", 0.4649, 0.0706, 0.6499], ["N", 0.6399, 0.6199, 0.8195], ["Si", 0.5883, 0.3108, 0.7662], ["O", 0.7817, 0.484, 0.701], ["N", 0.7463, 0.2659, 0.0656], ["Al", 0.4733, 0.9198, 0.5994], ["N", 0.9591, 0.3205, 0.9685], ["N", 0.5278, 0.3071, 0.0858], ["O", 0.4665, 0.8599, 0.1072], ["O", 0.8088, 0.1569, 0.843], ["Si", 0.4331, 0.8785, 0.8391], ["Si", 0.7249, 0.514, 0.8193], ["O", 0.9569, 0.1655, 0.4512], ["O", 0.8972, 0.433, 0.1697], ["N", 0.1866, 0.7188, 0.3708], ["Al", 0.775, 0.585, 0.032], ["Si", 0.1218, 0.0541, 0.018], ["O", 0.2685, 0.9977, 0.3276], ["O", 0.1312, 0.6224, 0.7387], ["N", 0.0725, 0.6291, 0.1571], ["N", 0.3742, 0.6593, 0.1864], ["Si", 0.7941, 0.1762, 0.713], ["O", 0.1002, 0.8537, 0.7228], ["Si", 0.588, 0.2998, 0.5685], ["O", 0.3088, 0.8457, 0.8827], ["N", 0.8234, 0.6644, 0.1548], ["O", 0.3608, 0.8625, 0.5049], ["Si", 0.5789, 0.6909, 0.9163], ["O", 0.3402, 0.2943, 0.2097], ["Si", 0.7323, 0.9543, 0.5634], ["N", 0.1575, 0.2035, 0.3193], ["Si", 0.1074, 0.7939, 0.4491], ["O", 0.1575, 0.8957, 0.5139], ["Si", 0.0203, 0.1682, 0.3356], ["Si", 0.1048, 0.6427, 0.0201], ["O", 0.2363, 0.5149, 0.2915], ["O", 0.2154, 0.3386, 0.908], ["O", 0.6164, 0.9178, 0.6113], ["N", 0.003, 0.4351, 0.7668], ["O", 0.8492, 0.6244, 0.5086], ["N", 0.9212, 0.2368, 0.6594], ["N", 0.8581, 0.4096, 0.4608], ["Si", 0.9428, 0.0766, 0.17], ["Si", 0.2114, 0.2996, 0.2329], ["N", 0.6861, 0.8757, 0.1283], ["N", 0.5006, 0.3436, 0.6633], ["Si", 0.6849, 0.0117, 0.1629], ["Si", 0.3791, 0.9384, 0.3839], ["N", 0.331, 0.188, 0.7733], ["N", 0.9462, 0.6851, 0.6977], ["N", 0.6477, 0.3897, 0.8701], ["Si", 0.5995, 0.0805, 0.3958], ["Si", 0.2026, 0.8091, 0.9522], ["O", 0.9488, 0.2167, 0.2247], ["Si", 0.8878, 0.7338, 0.5754], ["Si", 0.7708, 0.3765, 0.1612], ["Si", 0.9597, 0.4465, 0.9065], ["N", 0.1448, 0.2421, 0.7145], ["O", 0.8158, 0.0445, 0.1826], ["O", 0.1662, 0.1238, 0.914], ["N", 0.3104, 0.1883, 0.5295], ["Si", 0.2556, 0.1659, 0.6521], ["N", 0.7161, 0.3195, 0.2781], ["N", 0.4721, 0.4658, 0.2483], ["Al", 0.6059, 0.5422, 0.2296], ["Si", 0.0587, 0.7357, 0.7762], ["O", 0.9861, 0.7751, 0.4867], ["Si", 0.1782, 0.0678, 0.2602], ["Si", 0.7365, 0.4111, 0.3841], ["O", 0.1988, 0.0873, 0.129], ["N", 0.5925, 0.694, 0.22], ["O", 0.1533, 0.9231, 0.0093], ["Si", 0.1305, 0.6055, 0.2889], ["N", 0.5606, 0.1974, 0.4768], ["N", 0.1325, 0.3568, 0.1409], ["N", 0.8438, 0.5251, 0.9119], ["O", 0.6774, 0.6954, 0.0164], ["N", 0.5492, 0.8335, 0.9101], ["O", 0.7051, 0.0039, 0.4375], ["O", 0.4662, 0.6382, 0.9754], ["N", 0.7004, 0.2714, 0.6684], ["Si", 0.0222, 0.5575, 0.6885], ["Al", 0.9333, 0.5858, 0.2126], ["Al", 0.9911, 0.3268, 0.1187], ["N", 0.4207, 0.8286, 0.3171], ["Si", 0.5743, 0.9014, 0.0344], ["N", 0.8057, 0.0671, 0.6198], ["O", 0.4417, 0.012, 0.8605], ["O", 0.0293, 0.5117, 0.5628], ["O", 0.0211, 0.0268, 0.6075], ["N", 0.0709, 0.7455, 0.9172], ["N", 0.9826, 0.0907, 0.0386], ["O", 0.712, 0.5288, 0.3287], ["Si", 0.423, 0.3867, 0.141], ["Al", 0.7832, 0.3902, 0.5966], ["N", 0.6136, 0.0936, 0.2561], ["O", 0.2239, 0.0315, 0.6703], ["Al", 0.3439, 0.7393, 0.4141], ["Si", 0.9314, 0.118, 0.5755], ["Si", 0.3713, 0.5569, 0.2878], ["Si", 0.0263, 0.3078, 0.7146], ["Si", 0.3588, 0.6126, 0.053], ["Si", 0.1272, 0.9508, 0.6346], ["O", 0.6584, 0.3953, 0.4986], ["O", 0.3942, 0.6072, 0.4101]]}, "structure_after_r2scan": {"lattice_angstrom": [[12.022, 0.174, -0.113], [0.174, 12.061, 0.148], [-0.113, 0.148, 11.978]], "sites_fractional": [["O", 0.6038, 0.0361, 0.046], ["N", 0.2391, 0.6823, 0.0085], ["Si", 0.6359, 0.3617, 0.0083], ["O", 0.0738, 0.5152, 0.9682], ["Si", 0.7057, 0.7374, 0.151], ["Si", 0.94, 0.5252, 0.463], ["O", 0.5527, 0.1932, 0.8254], ["Si", 0.4497, 0.1214, 0.7827], ["Al", 0.8651, 0.2035, 0.9689], ["O", 0.8145, 0.845, 0.5727], ["N", 0.0101, 0.5591, 0.3469], ["O", 0.4281, 0.8497, 0.7154], ["Si", 0.4336, 0.1407, 0.5225], ["Al", 0.6284, 0.2322, 0.1888], ["N", 0.3352, 0.4717, 0.0624], ["Si", 0.2155, 0.2272, 0.8411], ["N", 0.0368, 0.0328, 0.276], ["Si", 0.4688, 0.7625, 0.2067], ["N", 0.472, 0.0246, 0.4413], ["Al", 0.2002, 0.4202, 0.0188], ["N", 0.6835, 0.4733, 0.0945], ["O", 0.4655, 0.0731, 0.651], ["N", 0.6323, 0.622, 0.8204], ["Si", 0.5846, 0.3125, 0.7645], ["O", 0.7718, 0.4842, 0.6991], ["N", 0.7481, 0.2676, 0.0668], ["Al", 0.4762, 0.9215, 0.6025], ["N", 0.9602, 0.3202, 0.9669], ["N", 0.5295, 0.3091, 0.087], ["O", 0.4627, 0.8631, 0.11], ["O", 0.8094, 0.1562, 0.845], ["Si", 0.4268, 0.8833, 0.8418], ["Si", 0.7182, 0.5151, 0.8177], ["O", 0.9544, 0.1655, 0.4484], ["O", 0.8996, 0.4312, 0.169], ["N", 0.1891, 0.718, 0.3723], ["Al", 0.7741, 0.5846, 0.03], ["Si", 0.1193, 0.055, 0.0162], ["O", 0.2715, 0.9927, 0.3261], ["O", 0.1369, 0.6187, 0.7425], ["N", 0.0739, 0.6285, 0.1575], ["N", 0.3744, 0.6594, 0.1892], ["Si", 0.7929, 0.1754, 0.7142], ["O", 0.1079, 0.8498, 0.7174], ["Si", 0.5849, 0.3017, 0.5644], ["O", 0.303, 0.8512, 0.8835], ["N", 0.8249, 0.6611, 0.1525], ["O", 0.3647, 0.8601, 0.5073], ["Si", 0.5747, 0.6931, 0.918], ["O", 0.3444, 0.2918, 0.2144], ["Si", 0.7334, 0.9559, 0.5677], ["N", 0.1581, 0.1977, 0.3185], ["Si", 0.1085, 0.7968, 0.4459], ["O", 0.1559, 0.8994, 0.5087], ["Si", 0.0211, 0.1648, 0.3346], ["Si", 0.1036, 0.6437, 0.0195], ["O", 0.2411, 0.514, 0.2959], ["O", 0.2145, 0.3362, 0.9089], ["O", 0.6199, 0.9196, 0.6191], ["N", 0.0009, 0.4363, 0.7666], ["O", 0.8539, 0.6266, 0.504], ["N", 0.9159, 0.2395, 0.6574], ["N", 0.8608, 0.4103, 0.4664], ["Si", 0.9412, 0.0744, 0.1697], ["Si", 0.2148, 0.2951, 0.2351], ["N", 0.6842, 0.875, 0.1318], ["N", 0.4971, 0.3466, 0.6578], ["Si", 0.6832, 0.0105, 0.1629], ["Si", 0.3839, 0.9345, 0.3854], ["N", 0.3288, 0.1909, 0.7705], ["N", 0.9519, 0.6849, 0.6934], ["N", 0.6427, 0.3911, 0.8682], ["Si", 0.5975, 0.0825, 0.3961], ["Si", 0.1986, 0.8109, 0.9522], ["O", 0.9476, 0.2148, 0.2216], ["Si", 0.8916, 0.7345, 0.57], ["Si", 0.7738, 0.3759, 0.162], ["Si", 0.9576, 0.4475, 0.9052], ["N", 0.1409, 0.2431, 0.7108], ["O", 0.8149, 0.0413, 0.1814], ["O", 0.1632, 0.1235, 0.9105], ["N", 0.3065, 0.1914, 0.5263], ["Si", 0.2528, 0.1672, 0.6492], ["N", 0.7229, 0.3168, 0.2802], ["N", 0.4755, 0.463, 0.2509], ["Al", 0.6061, 0.5397, 0.2262], ["Si", 0.0628, 0.7343, 0.773], ["O", 0.9869, 0.7787, 0.4809], ["Si", 0.1779, 0.0637, 0.2588], ["Si", 0.7415, 0.4089, 0.3844], ["O", 0.1979, 0.0858, 0.1273], ["N", 0.5935, 0.6912, 0.2176], ["O", 0.1478, 0.9227, 0.0107], ["Si", 0.1336, 0.6048, 0.2917], ["N", 0.5563, 0.1987, 0.4752], ["N", 0.1349, 0.3562, 0.1414], ["N", 0.8393, 0.5258, 0.9094], ["O", 0.6769, 0.6981, 0.0154], ["N", 0.5445, 0.8356, 0.9135], ["O", 0.7047, 0.005, 0.4402], ["O", 0.4654, 0.6398, 0.9801], ["N", 0.6962, 0.2716, 0.6695], ["Si", 0.0288, 0.5568, 0.6891], ["Al", 0.9371, 0.5815, 0.2119], ["Al", 0.9942, 0.3253, 0.1168], ["N", 0.4269, 0.8242, 0.3216], ["Si", 0.5692, 0.9031, 0.0368], ["N", 0.8062, 0.0682, 0.6214], ["O", 0.4378, 0.0154, 0.8637], ["O", 0.0361, 0.5091, 0.5648], ["O", 0.0217, 0.0289, 0.61], ["N", 0.0688, 0.748, 0.9139], ["N", 0.9803, 0.0917, 0.0381], ["O", 0.7161, 0.5261, 0.3244], ["Si", 0.4242, 0.3857, 0.1448], ["Al", 0.7825, 0.3882, 0.5992], ["N", 0.6138, 0.0948, 0.2555], ["O", 0.2264, 0.0315, 0.6671], ["Al", 0.3476, 0.7367, 0.4179], ["Si", 0.9294, 0.1203, 0.5752], ["Si", 0.3744, 0.5551, 0.2922], ["Si", 0.0216, 0.3102, 0.7116], ["Si", 0.358, 0.6125, 0.0556], ["Si", 0.131, 0.9513, 0.6314], ["O", 0.659, 0.3929, 0.4945], ["O", 0.3996, 0.604, 0.4141]]}, "run_times": ["r²SCAN and HSE06 on the channel's crystal in our DFT code (8 atoms): 120 s on 16 vCPUs (Intel Xeon).", "melt, quench and vibrations of the glass with PET-MAD, 6 runs (126 atoms): 1,090 to 1,171 s each on 4 vCPUs (Intel Xeon).", "r²SCAN relaxation of the glass in our DFT code, 5 runs (126 atoms): 115 to 308 s each on 16 vCPUs (AMD EPYC, Intel Xeon).", "levels of the glass in our DFT code, once with HSE06 and twice with dielectric-dependent PBE0, 5 runs (126 atoms): 149 to 231 s each on 16 vCPUs (AMD EPYC).", "r²SCAN relaxation of the glass in our DFT code, with no result: 765 s on 16 vCPUs (Intel Xeon).", "melt and quench of the insulator on the channel with PET-MAD, 10 runs (252 atoms): 1,099 to 1,524 s each on 16 vCPUs (AMD EPYC).", "r²SCAN relaxation of the stack in our DFT code, 10 runs (252 atoms): 132 to 512 s each on 16 vCPUs (AMD EPYC, Intel Xeon)."]}